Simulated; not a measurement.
{"formula": "Sb2Se3", "space_group": "R-3m", "property": "dielectric response", "method": {"name": "r²SCAN perturbation theory for the field, and r²SCAN+rVV10 finite displacements for the vibrations, at 0 K", "program": "dft", "known_error": "In our tests against measurements, in r²SCAN, electronic permittivities were typically 5% off (81 crystals)."}, "notes": ["The remaining notes are on the crystal's structure and ground state.", "With spin–orbit coupling a gap in r²SCAN+rVV10 is usually too narrow, so it needn't be nearer the real one than the gap without."], "caution": "Some of these results are doubtful; see the notes after them.", "structure": {"cell": {"a": 4.03, "c": 28.992}, "sites": [["Sb", "6c", 0, 0, 0.3981], ["Se", "3a", 0, 0, 0], ["Se", "6c", 0, 0, 0.2153]], "relaxed_in": "r²SCAN+rVV10", "starting_structure": "a calculated one from the Open Quantum Materials Database"}, "values": {"static_permittivity": null, "electronic_permittivity": null, "ionic_permittivity": null, "refractive_index": null, "principal_refractive_indices": null, "birefringence": null, "reflectance_below_the_gap": null, "electronic_polarisability_Å3_per_formula_unit": null, "static_permittivity_tensor": null, "electronic_permittivity_tensor": null, "born_charges_e": null, "infrared_active_frequencies_cm-1": null, "permittivity_that_each_adds": null, "other_optical_frequencies_cm-1": null, "highest_polar_longitudinal_frequency_cm-1": null}, "ground_state": {"method": "r²SCAN+rVV10", "program": "dft", "energy_above_hull_meV_per_atom": 17, "magnetic_order": "none"}, "notes_on_the_results": {"notes": ["The numbers that follow are only as calculated, and are too unsure to count as results. In r²SCAN+rVV10 the least direct gap is only 0.15 eV, which is too small for us to rely on the response to a field.", "Electronic permittivity ε∞, with the ions held: 26.65 in the plane of a and b and 15.54 along c, with a mean of 22.94. Well below the gap and above the vibrations, the mean gives a refractive index of 4.790, and the birefringence is 1.220, with the lower index for a field along c. The least direct gap is only 0.15 eV in r²SCAN, whose gaps are usually too narrow, so the electronic permittivity and the figures that follow from it may be too large. In our tests r²SCAN's ε∞ was 7% above measurement in GaAs, but 29% in Cu₂O, whose band edge has d states.", "Born charges in e, as means over directions: Sb +5.82 (principal values +2.26, +7.59 and +7.59), Se1 −4.48 (principal values −5.19, −5.19 and −3.05), Se2 −3.58 (principal values −5.00, −5.00 and −0.73).", "Static permittivity, with the ions free and the cell held: 176 in the plane of a and b and 18.4 along c, with a mean of 123. Of the 100 that the ions add to the mean permittivity, 99.3 comes from the vibration at 68 cm⁻¹ (kinetic energy 51% Se and 49% Sb). The polar vibrations' mean frequency, weighted by what each adds and taken over inverse squares, is 68 cm⁻¹.", "Optical vibrations at Γ, without the longitudinal shift, in cm⁻¹: 50 (×2), 68* (×2), 87, 135* (×2), 135 (×2), 150*, 185*, 210. Those marked * are infrared-active. The lowest optical vibration's kinetic energy is 77% Sb and 23% Se, and the highest one's 51% Se and 49% Sb. With the field that a long polar wave brings, the polar vibrations reach 194 cm⁻¹ at most, so the highest frequency is still the 210 of one that isn't polar.", "Spin–orbit coupling closes the gap in r²SCAN+rVV10, so these values, which leave it out, may be far off.", "The remaining notes are on the crystal's structure and ground state.", "The crystal lies 17 meV per atom above another structure of this formula, a measured one (COD 1537807) in space group Pnma, whose strongest bonds, judged by their lengths, form chains.", "In r²SCAN+rVV10, a gap as narrow as this crystal's is often half the real one, or less."]}, "run_times": {"this_property": ["r²SCAN+rVV10 finite-difference Γ-point phonons with their ground state (5 atoms, 392 k-points): 16 s on 16 vCPUs (AMD EPYC).", "r²SCAN DFPT permittivity and Born charges with their ground state (5 atoms, 392 k-points, 392-point k-mesh for the density and further k-points of its own for the field's response): 37 s on 16 vCPUs (AMD EPYC).", "Together these used 14 vCPU-minutes."]}}